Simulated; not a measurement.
{"formula": "Bi12GeO20", "space_group": "I23", "property": "a calculation that gave no result", "of": "the gap's shift by zero-point motion and by warming, and its slope", "method": {"name": "the gap with temperature, starting from the crystal as relaxed in r²SCAN", "program": "Our DFT code; VASP 6.6.1", "settings": {"functional": "r2SCAN"}, "in_general": "Second-order perturbation theory (Allen, Heine and Cardona, non-adiabatic) shifts the ground state's band edges by PBEsol's or r²SCAN's harmonic phonons, corrected for long polar waves. Thermal expansion comes from a learned potential, which relaxes the crystal itself, and its effect from the ground state's method. Anharmonicity, spin–orbit coupling and excitons are omitted. PBE's zero-point shifts mostly lie within 25% of measured ones (Miglio and others, 2020), and slopes are usually too gentle. A run that names no functional takes r²SCAN where the tool allows that for the crystal, and otherwise PBEsol. In our tests on 15 crystals, r²SCAN's zero-point shifts were 40% over measured ones at the median. PBEsol's shifts are ABINIT's or Quantum ESPRESSO 7.5's, with our own pseudopotentials. r²SCAN's are VASP's, from displaced supercells. Our scripts join the sums and work out α, the expansion, supercells' force constants and, outside ABINIT, the longest waves."}, "notes": ["Its times may leave out other runs that it had begun."], "structure": {"cell": {"a": 10.191}, "sites": [["Bi", "24f", 0.0165, 0.1762, 0.6813], ["Ge", "2a", 0, 0, 0], ["O", "8c", 0.1003, 0.1003, 0.1003], ["O", "8c", 0.3049, 0.3049, 0.3049], ["O", "24f", 0.0127, 0.3663, 0.2515]], "relaxed_in": "r²SCAN", "starting_structure": "a measured one from the Crystallography Open Database"}, "notes_on_the_results": {"notes": ["It was stopped before it finished."]}, "run_times": {"this_calculation": ["Our DFT code, r²SCAN single point (33 atoms, 3×3×3 k-mesh): 36 s on 4 vCPUs (AMD EPYC).", "Our DFT code, r²SCAN DFPT permittivity and Born charges with their ground state (33 atoms, 3×3×3 k-mesh, 4×4×4 k-mesh for the field's response in a reduced basis): 6.4 min on 16 vCPUs (Intel Xeon)."]}}